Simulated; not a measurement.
{"material": "Au(111) on Ti-ended Ti₃SiC₂(0001) (312 MAX structure)", "family": "metal films on conducting carbides and nitrides", "design": {"metal": "Au(111)", "substrate": "Ti3SiC2(0001):Ti"}, "interface": "Au(111) on Ti-ended Ti₃SiC₂(0001) (312 MAX structure)", "metal_structure": "fcc", "model": "A clean film on a clean face, at 0 K. It is strained to a common cell with at least six of its atoms to a layer, and never to a smaller one or a multiple of that, even where the two lattices match, so it usually meets the face at many different sites. The work of adhesion is the work to part them, or twice the metal's surface energy if that is less. The contact angle follows from it by the Young–Dupré equation.", "method": "r²SCAN+rVV10 with PAW at 450 eV, in the DFT code. The learned potential PET-MAD searched for the face's reconstruction and the film's placing, and DFT relaxed the lowest that it found, with the ceramic's lower half held and the film's outer layers rigid. There is no dipole correction. Each material's crystal and surface energy, and an insulator's band edges, were calculated once beforehand, and aren't among this design's timed runs.", "check_against_measurements": {"summary": "The work of adhesion was compared with published wetting, mostly read at second hand (Samsonov 1980, Xiao 1996, Nicholas 1998, Frage 2002, and others). Nearly all is of liquid drops, whose works were divided by 0.78, the median ratio of the liquids' measured tensions to the calculated surface energies. Only six pairs on these crystals were scored, too few for a verdict. Changes between Ag, Cu, Co and Ni on TiN were 0.89 J/m² off, against 1.68 for predicting none. The one change of substrate was 2.7 J/m² off, against a single doubtful angle for Co on ZrN, so the least change is supported only for a change of metal. On TiN and TiC, Ag, Cu, Co and Sn came out 0.5 to 1.2 J/m² too high. Pairs that reacted in the laboratory or were disputed were left out, though some are allowed here, such as Co on TiC. The angle was not scored, and the height is unchecked. Those six are all on the rock salt structure. Two that were found later, Cu on Mo₂C and Ag on Ti₂SnC, were missed by 0.1 and 0.2 J/m². The second was calculated to wet fully, so its value is just twice silver's surface energy. The other structures are unchecked, as are films of Sb, Bi and compounds.", "properties": {"work of adhesion": {"bar": "missed, with an error in a change of 1.30 J/m² where at most 0.45 was allowed, on 4 independent changes where 8 were needed", "least_change_taken_as_resolved": "1.5 J/m²"}}}, "warnings": ["This face's ending names its highest atoms, or an ionic crystal's highest cation, which needn't make up its whole outer plane."], "caution": "Some of these results are doubtful; see the notes after them.", "work_of_adhesion_J_per_m2": 2.45, "work_to_part_J_per_m2": 4.37, "work_to_part_before_sides_relax_J_per_m2": 4.56, "work_to_part_by_PET_MAD_J_per_m2": 3.76, "given_back_as_sides_relax_J_per_m2": {"film": 0.16, "ceramic": 0.03}, "contact_angle_degrees": 0, "metal_surface_energy_J_per_m2": 1.22, "ceramic_surface_energy_mean_of_both_faces_J_per_m2": 3.21, "first_layer_above_highest_ceramic_atom_angstrom": 2.23, "first_layer_to_nearest_ceramic_atom": {"Au–Ti": {"least_angstrom": 2.63, "mean_angstrom": 2.69, "film_atoms": 9, "film_atoms_near_the_least": 9, "near_means_within_angstrom": 0.35}, "Au–C": {"least_angstrom": 3.41, "mean_angstrom": 3.52, "film_atoms": 9, "film_atoms_near_the_least": 9, "near_means_within_angstrom": 0.35}, "Au–Si": {"least_angstrom": 8.98, "mean_angstrom": 9.09, "film_atoms": 9, "film_atoms_near_the_least": 9, "near_means_within_angstrom": 0.35}}, "in_the_top_angstrom_of_a_cell_of_the_bare_face": "1 Ti", "area_angstrom2": 64.9, "film_principal_strains": [0.0656, -0.0699], "angle_as_laid_between_film_shortest_in_plane_bond_and_face_shortest_repeat_degrees": 17.0, "k_mesh": [3, 3, 1], "crystals": ["Ti₃SiC₂ is indexed in P63/mmc, with a = 3.062 Å, c = 17.650 Å, as DFT relaxed it. It started from the Crystallography Open Database's entry 9009647, which PET-MAD relaxed first."], "structure_relaxed_by_PET_MAD": {"cell_angstrom": [[1.531, 7.954, 0.0], [-7.654, 2.651, 0.0], [0.0, 0.0, 36.4]], "elements": ["Ti", "Ti", "Ti", "Ti", "Ti", "Ti", "Ti", "Ti", "C", "C", "C", "C", "C", "C", "C", "C", "Ti", "Ti", "Ti", "Ti", "Ti", "Ti", "Ti", "Ti", "C", "C", "C", "C", "C", "C", "C", "C", "Ti", "Ti", "Ti", "Ti", "Ti", "Ti", "Ti", "Ti", "Si", "Si", "Si", "Si", "Si", "Si", "Si", "Si", "Ti", "Ti", "Ti", "Ti", "Ti", "Ti", "Ti", "Ti", "C", "C", "C", "C", "C", "C", "C", "C", "Ti", "Ti", "Ti", "Ti", "Ti", "Ti", "Ti", "Ti", "C", "C", "C", "C", "C", "C", "C", "C", "Ti", "Ti", "Ti", "Ti", "Ti", "Ti", "Ti", "Ti", "Si", "Si", "Si", "Si", "Si", "Si", "Si", "Si", "Au", "Au", "Au", "Au", "Au", "Au", "Au", "Au", "Au", "Au", "Au", "Au", "Au", "Au", "Au", "Au", "Au", "Au", "Au", "Au", "Au", "Au", "Au", "Au", "Au", "Au", "Au", "Au", "Au", "Au", "Au", "Au", "Au", "Au", "Au", "Au"], "positions_angstrom": [[-0.004, 3.534, 21.308], [-4.592, 6.146, 21.261], [-1.535, 0.914, 21.274], [-6.128, 3.486, 21.287], [-3.055, 3.551, 21.232], [-6.119, 8.81, 21.322], [-3.059, 8.83, 21.208], [-1.518, 6.221, 21.261], [-6.13, 7.055, 20.217], [-3.075, 7.061, 20.191], [0.002, 1.764, 20.213], [-4.614, 4.403, 20.187], [-1.522, 4.434, 20.208], [-4.615, 9.705, 20.182], [-3.062, 1.781, 20.182], [0.013, 7.078, 20.215], [-4.607, 7.947, 18.883], [-1.53, 7.955, 18.873], [-6.134, 5.296, 18.893], [-3.067, 5.303, 18.876], [0.003, 5.303, 18.895], [-4.604, 2.652, 18.872], [-1.528, 2.656, 18.881], [-6.13, 10.601, 18.893], [-0.003, 3.536, 17.599], [-4.6, 6.18, 17.594], [-1.534, 0.884, 17.596], [-6.132, 3.533, 17.592], [-3.064, 3.532, 17.592], [-6.13, 8.836, 17.597], [-3.067, 8.832, 17.592], [-1.531, 6.184, 17.598], [-6.128, 7.07, 16.488], [-3.066, 7.067, 16.488], [-0.005, 1.769, 16.487], [-4.598, 4.417, 16.485], [-1.533, 4.42, 16.489], [-4.598, 9.72, 16.486], [-3.066, 1.767, 16.487], [-0.004, 7.071, 16.488], [-4.595, 7.951, 14.455], [-1.534, 7.951, 14.455], [-6.128, 5.304, 14.455], [-3.062, 5.3, 14.455], [-0.004, 5.303, 14.456], [-4.595, 2.647, 14.454], [-1.533, 2.654, 14.455], [-0.004, 0.001, 14.456], [-6.123, 7.07, 12.421], [-3.062, 7.07, 12.421], [0.0, 1.768, 12.421], [-4.592, 4.419, 12.421], [-1.531, 4.419, 12.421], [-4.592, 9.722, 12.421], [-3.062, 1.768, 12.421], [0.0, 7.07, 12.421], [-0.0, 3.535, 11.312], [-4.592, 6.186, 11.312], [-1.531, 0.884, 11.312], [-6.123, 3.535, 11.312], [-3.062, 3.535, 11.312], [-6.123, 8.838, 11.312], [-3.062, 8.838, 11.312], [-1.531, 6.186, 11.312], [-4.592, 7.954, 10.032], [-1.531, 7.954, 10.032], [-6.123, 5.303, 10.032], [-3.061, 5.303, 10.032], [0.0, 5.303, 10.032], [-4.592, 2.651, 10.032], [-1.531, 2.651, 10.032], [-7.654, 2.651, 10.032], [-6.123, 7.07, 8.748], [-3.062, 7.07, 8.748], [-0.0, 1.767, 8.748], [-4.592, 4.419, 8.748], [-1.531, 4.419, 8.748], [-4.592, 9.721, 8.748], [-3.062, 1.767, 8.748], [-0.0, 7.07, 8.748], [-0.0, 3.535, 7.644], [-4.593, 6.186, 7.644], [-1.531, 0.884, 7.644], [-6.123, 3.535, 7.644], [-3.062, 3.535, 7.644], [-6.123, 8.838, 7.644], [-3.062, 8.838, 7.644], [-1.531, 6.186, 7.644], [-4.594, 7.952, 5.5], [-1.532, 7.952, 5.5], [-6.125, 5.301, 5.5], [-3.063, 5.301, 5.5], [-0.002, 5.301, 5.5], [-4.594, 2.65, 5.5], [-1.532, 2.65, 5.5], [1.529, 7.952, 5.5], [-5.459, 7.044, 23.662], [-2.866, 11.656, 23.596], [-1.668, 8.366, 23.482], [-7.996, 7.885, 23.52], [-5.345, 12.704, 23.599], [-4.211, 9.384, 23.555], [-10.613, 8.617, 23.56], [-7.932, 13.416, 23.51], [-6.711, 10.346, 23.557], [-4.272, 8.104, 26.13], [-4.001, 5.148, 26.116], [-2.054, 10.11, 26.022], [-6.838, 8.965, 26.082], [-6.553, 6.051, 26.149], [-4.603, 11.034, 26.053], [-9.393, 9.821, 26.077], [-9.111, 6.901, 26.055], [-7.161, 11.899, 26.048], [-3.704, 9.651, 28.533], [-3.364, 6.705, 28.533], [-3.024, 3.76, 28.533], [-6.256, 10.535, 28.533], [-5.916, 7.589, 28.533], [-5.576, 4.643, 28.533], [-8.807, 11.419, 28.533], [-8.467, 8.473, 28.533], [-8.127, 5.527, 28.533], [-4.952, 6.313, 30.9], [-3.081, 11.321, 30.9], [-2.741, 8.375, 30.9], [-7.503, 7.196, 30.9], [-5.632, 12.205, 30.9], [-5.292, 9.259, 30.9], [-10.054, 8.08, 30.9], [-8.183, 13.088, 30.9], [-7.843, 10.142, 30.9]]}, "structure_relaxed_by_DFT": {"cell_angstrom": [[1.531, 7.954, 0.0], [-7.654, 2.651, 0.0], [0.0, 0.0, 36.4]], "elements": ["Ti", "Ti", "Ti", "Ti", "Ti", "Ti", "Ti", "Ti", "C", "C", "C", "C", "C", "C", "C", "C", "Ti", "Ti", "Ti", "Ti", "Ti", "Ti", "Ti", "Ti", "C", "C", "C", "C", "C", "C", "C", "C", "Ti", "Ti", "Ti", "Ti", "Ti", "Ti", "Ti", "Ti", "Si", "Si", "Si", "Si", "Si", "Si", "Si", "Si", "Ti", "Ti", "Ti", "Ti", "Ti", "Ti", "Ti", "Ti", "C", "C", "C", "C", "C", "C", "C", "C", "Ti", "Ti", "Ti", "Ti", "Ti", "Ti", "Ti", "Ti", "C", "C", "C", "C", "C", "C", "C", "C", "Ti", "Ti", "Ti", "Ti", "Ti", "Ti", "Ti", "Ti", "Si", "Si", "Si", "Si", "Si", "Si", "Si", "Si", "Au", "Au", "Au", "Au", "Au", "Au", "Au", "Au", "Au", "Au", "Au", "Au", "Au", "Au", "Au", "Au", "Au", "Au", "Au", "Au", "Au", "Au", "Au", "Au", "Au", "Au", "Au", "Au", "Au", "Au", "Au", "Au", "Au", "Au", "Au", "Au"], "positions_angstrom": [[-0.005, 3.543, 21.253], [-4.59, 6.148, 21.226], [-1.528, 0.915, 21.222], [-6.131, 3.494, 21.24], [-3.049, 3.551, 21.194], [-6.123, 8.821, 21.263], [-3.053, 8.829, 21.18], [-1.516, 6.221, 21.218], [-6.121, 7.062, 20.169], [-3.072, 7.067, 20.154], [0.008, 1.771, 20.162], [-4.606, 4.409, 20.15], [-1.523, 4.439, 20.161], [-4.603, 9.709, 20.145], [-3.064, 1.783, 20.146], [0.014, 7.082, 20.163], [-4.601, 7.948, 18.858], [-1.525, 7.958, 18.843], [-6.128, 5.3, 18.864], [-3.062, 5.305, 18.848], [0.006, 5.307, 18.862], [-4.599, 2.653, 18.847], [-1.523, 2.66, 18.849], [-6.124, 10.605, 18.861], [0.001, 3.539, 17.587], [-4.596, 6.184, 17.583], [-1.531, 0.887, 17.584], [-6.126, 3.535, 17.582], [-3.063, 3.537, 17.581], [-6.125, 8.838, 17.585], [-3.064, 8.837, 17.581], [-1.53, 6.189, 17.586], [-6.126, 7.07, 16.483], [-3.064, 7.07, 16.484], [-0.002, 1.769, 16.483], [-4.596, 4.419, 16.48], [-1.531, 4.422, 16.484], [-4.596, 9.72, 16.482], [-3.062, 1.769, 16.481], [-0.0, 7.072, 16.481], [-4.586, 7.956, 14.444], [-1.537, 7.953, 14.443], [-6.128, 5.304, 14.444], [-3.058, 5.303, 14.443], [-0.002, 5.302, 14.444], [-4.594, 2.646, 14.443], [-1.526, 2.658, 14.443], [0.002, 0.002, 14.444], [-6.123, 7.07, 12.421], [-3.062, 7.07, 12.421], [0.0, 1.768, 12.421], [-4.592, 4.419, 12.421], [-1.531, 4.419, 12.421], [-4.592, 9.722, 12.421], [-3.062, 1.768, 12.421], [0.0, 7.07, 12.421], [-0.0, 3.535, 11.312], [-4.592, 6.186, 11.312], [-1.531, 0.884, 11.312], [-6.123, 3.535, 11.312], [-3.062, 3.535, 11.312], [-6.123, 8.838, 11.312], [-3.062, 8.838, 11.312], [-1.531, 6.186, 11.312], [-4.592, 7.954, 10.032], [-1.531, 7.954, 10.032], [-6.123, 5.303, 10.032], [-3.061, 5.303, 10.032], [0.0, 5.303, 10.032], [-4.592, 2.651, 10.032], [-1.531, 2.651, 10.032], [-7.654, 2.651, 10.032], [-6.123, 7.07, 8.748], [-3.062, 7.07, 8.748], [0.0, 1.767, 8.748], [-4.592, 4.419, 8.748], [-1.531, 4.419, 8.748], [-4.592, 9.721, 8.748], [-3.062, 1.767, 8.748], [-0.0, 7.07, 8.748], [-0.0, 3.535, 7.644], [-4.593, 6.186, 7.644], [-1.531, 0.884, 7.644], [-6.123, 3.535, 7.644], [-3.062, 3.535, 7.644], [-6.123, 8.838, 7.644], [-3.062, 8.838, 7.644], [-1.531, 6.186, 7.644], [-4.594, 7.952, 5.5], [-1.532, 7.952, 5.5], [-6.125, 5.301, 5.5], [-3.063, 5.301, 5.5], [-0.002, 5.301, 5.5], [-4.594, 2.65, 5.5], [-1.532, 2.65, 5.5], [1.529, 7.952, 5.5], [-5.422, 7.11, 23.565], [-2.799, 11.702, 23.521], [-1.61, 8.376, 23.416], [-7.974, 7.914, 23.45], [-5.275, 12.752, 23.512], [-4.134, 9.43, 23.506], [-10.586, 8.667, 23.519], [-7.88, 13.417, 23.431], [-6.632, 10.384, 23.472], [-4.249, 8.071, 26.0], [-4.06, 5.146, 26.002], [-2.094, 10.093, 25.861], [-6.805, 8.974, 25.939], [-6.596, 6.09, 26.01], [-4.642, 11.035, 25.936], [-9.36, 9.812, 25.966], [-9.162, 6.928, 25.908], [-7.181, 11.935, 25.918], [-3.713, 9.613, 28.319], [-3.373, 6.667, 28.319], [-3.033, 3.721, 28.319], [-6.265, 10.497, 28.319], [-5.924, 7.551, 28.319], [-5.584, 4.605, 28.319], [-8.816, 11.38, 28.319], [-8.476, 8.434, 28.319], [-8.136, 5.488, 28.319], [-4.961, 6.274, 30.686], [-3.09, 11.282, 30.686], [-2.75, 8.336, 30.686], [-7.512, 7.158, 30.686], [-5.641, 12.166, 30.686], [-5.301, 9.22, 30.686], [-10.063, 8.042, 30.686], [-8.192, 13.05, 30.686], [-7.852, 10.104, 30.686]]}, "work_of_adhesion_is_capped": "The calculated work to part is larger than the metal's own work of cohesion, so the work of adhesion is the latter. The work to part is the interface's, and a margin of under about 0.1 J/m² doesn't settle which would break first.", "notes_on_the_results": {"warnings": ["The first layer's atoms have moved sideways against one another by 0.7 Å in rms, so that layer has turned or rearranged under the rest of the film, and the results are for that structure. In PET-MAD this placing takes 3.76 J/m² to part, against a median of 3.76 for all 16."]}, "run_times": ["search of a film's placings with PET-MAD (132 atoms): 104 s on 16 vCPUs (AMD EPYC).", "r²SCAN+rVV10 relaxation of a slab, 5 runs (36 to 132 atoms): 45 to 447 s each on 16 vCPUs (AMD EPYC, Intel Xeon)."]}